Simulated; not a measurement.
{"formula": "MnO2", "space_group": "R-3m", "property": "magnetic ordering temperature, exchange couplings and magnons", "method": {"name": "r²SCAN+U+rVV10 (U = 1.7 eV on Mn) fit to collinear orders' energies, with a classical Monte Carlo", "program": "The DFT code and UppASD 6.0.2", "known_error": "On oxides and fluorides with a U it was mostly too low, and came within a quarter of the measured ordering temperature for 7 of 9 in our first test but only 1 of 11 in a second, where it gave 0.1 to 2 times the measured one, and it was far too high for a ferromagnetic iodide."}, "notes": ["These values belong to the calculated collinear order, which may well not be the real one, and another order would have others.", "The couplings are from the energies of collinear orders, with the relaxed crystal held. 20 runs were made, in cells of up to 12 atoms. The k-meshes have 64 to 128 points.", "The model leaves out anisotropy, which can hold a collinear order against a small gain.", "The Curie–Weiss temperature is much rougher than an ordering temperature, and can have the wrong sign where couplings compete.", "A coupling's neighbours are the number of such pairs that an atom of its first site has, on average.", "With the same couplings, quantum spins S would have mean-field and Curie–Weiss temperatures (S + 1)/S times as large as these classical ones.", "With a U the couplings and magnons may still be too strong. Classical spins order too low, which can hide that in the temperature.", "The remaining notes are on the crystal's structure and ground state.", "In our tests on oxides, the gap in r²SCAN with a U missed measured ones by 0.5 eV on average, and was about as often too wide as too narrow.", "r²SCAN+U+rVV10 can choose the wrong magnetic order, or give one to a crystal that really has none."], "caution": "Some of these results are doubtful; see the notes after them.", "structure": {"cell": {"a": 2.865, "c": 13.233}, "sites": [["Mn", "3a", 0, 0, 0], ["O", "6c", 0, 0, 0.2619]], "relaxed_in": "r²SCAN+U+rVV10 (U = 1.7 eV on Mn)", "starting_structure": "a calculated one from the Open Quantum Materials Database"}, "values": {"curie_temperature_K": null, "mean_field_temperature_K": 147, "curie_weiss_temperature_K": 146, "model_keeps_the_order": false, "magnon_bandwidth_meV": null, "mean_spins_with_what_they_induce_μB": {"Mn": 3.0}, "chief_couplings": [{"pair": "Mn–Mn", "distance_Å": 2.86, "neighbours": 6, "J_meV": 7.35}, {"pair": "Mn–Mn", "distance_Å": 4.71, "neighbours": 6, "J_meV": -0.01}, {"pair": "Mn–Mn", "distance_Å": 4.96, "neighbours": 6, "J_meV": 0.49}, {"pair": "Mn–Mn", "distance_Å": 5.51, "neighbours": 6, "J_meV": -0.15}, {"pair": "Mn–Mn", "distance_Å": 5.73, "neighbours": 6, "J_meV": -1.52}, {"pair": "Mn–Mn", "distance_Å": 6.21, "neighbours": 12, "J_meV": 0.07}]}, "measured": ["Measured on MnO2 (phase not stated): Curie-Weiss temperature -480 K."], "ground_state": {"method": "r²SCAN+U+rVV10", "program": "dft", "energy_above_hull_meV_per_atom": 71, "magnetic_order": "ferromagnetic", "kind_of_order_is_decided_in_this_method": false}, "notes_on_the_results": {"notes": ["They are fitted to E = −Σ J e·e over pairs of unit vectors, so a positive J favours parallel spins. There are 7 couplings, out to 7.4 Å, which take in those of longer bonds. Of the couplings, 1 is too small to tell from none, and taken as none. The fit misses the energies by 0.01 meV per spin, where those energies span 32 meV per spin.", "All of one atom's couplings add up to: Mn +37.9 meV.", "Cooled in UppASD, the model ends in another collinear order, 0.10 meV per spin below this order. That gain is 0.5% of the cooled state's energy. In that state the Mn–Mn pairs at 5.51 Å that are parallel in this order have a mean cosine of −1.00, and the Mn–Mn pairs at 6.21 Å that are parallel in this order have a mean cosine of −1.00.", "In a classical Monte Carlo (UppASD) the cooled state orders at 56 K, against 147 K in mean field. Since that state isn't the collinear order that was calculated, only the mean-field figure, which is nearly the same for both, is given as a value. In one direction its order has next to no stiffness, since its layers or chains are hardly coupled or since couplings cancel, and a lone layer or chain of such spins never quite orders. So the Monte Carlo's figure is only an estimate: the temperature at which the order spreads across the finite sample that was simulated, or across one of its layers. Whether and where the real crystal orders would depend on its anisotropy and on quantum fluctuations, which are left out.", "The remaining notes are on the crystal's structure and ground state.", "The crystal's relaxation began in space group C2/m with 3 atoms in the primitive cell, and ended within 0.03 Å of the higher symmetry of space group R-3m.", "The crystal lies 71 meV per atom above another structure of this formula, a measured one (COD 1514234) in space group P4_2/mnm.", "The magnetic order is undecided, since the lowest states are too close to rank with confidence.", "The gap depends on the order: in r²SCAN+U+rVV10 and on the same k-points, another state, with opposed spins and no net moment, has a gap that is 0.24 eV wider."]}, "run_times": {"this_property": ["r²SCAN+U+rVV10 single point, 20 runs (spin-polarised): from 5 s (6 atoms, 128 k-points) to 16 s (12 atoms, 64 k-points) on 4 vCPUs (Intel Xeon), summing to 3.5 min.", "UppASD, classical Heisenberg Monte Carlo temperature scan with the model's ground state (1 spin and 21 couplings per cell, supercells of some thousands of spins): 24 s on 16 vCPUs (AMD EPYC).", "Together these used 20 vCPU-minutes."]}}